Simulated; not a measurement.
{"formula": "CuZn3InS5", "space_group": "P1", "property": "point defect", "of": {"defect": "Co on Zn's site", "site": ["Zn", "1a", 0.0033, 0.2028, 0.4015]}, "method": {"name": "DD-RSH-CAM supercell at one k-point, with the atoms held where r²SCAN left them after a search in PBEsol, and corrected for its size", "program": "VASP 6.6.1, with our DFT code for the band gap and the permittivities, and pydefect 0.10.1 for the correction", "known_error": "Only four levels of V to Ni in semiconductors were checked, which were 0.5 eV from measured ones on average and up to 1.2."}, "notes": ["VASP then ran DD-RSH-CAM on five of the defect's structures and on the perfect cell, with the atoms held. Those are the states that were stable in r²SCAN or might become so, with any other spin that lay lowest in PBEsol but that neither of the two could hold, and the hybrid hasn't tested any other charge. The valence-band top is the perfect cell's highest level, moved by r²SCAN's step from its k-point to the true top, and the gap of 2.9 eV is DD-RSH-CAM's by our DFT code. DD-RSH-CAM's share of exact exchange falls from 100% at short range to 16% at long range, which is the inverse of the crystal's electronic permittivity, and is half way between at 0.4 Å. In our tests DD-RSH-CAM gives Cu₂O its measured gap, but makes those of CuCl, CuBr and CuI 0.5 to 0.8 eV too wide.", "Only the nearest neighbours are listed, so longer bonds may be left out.", "The remaining notes are on the crystal's structure and ground state.", "r²SCAN puts Cu's and Ag's filled d levels too high, so such a compound's gap is typically 0.6 to 1.1 eV too narrow, and can close."], "caution": "Some of these results are doubtful; see the notes after them.", "values": {"host_band_gap_eV": 2.89, "stable_charges": [0], "further_charges_may_be_stable": true, "transition_levels": []}, "structure": {"cell": {"a": 6.321, "b": 6.658, "c": 10.172, "alpha": 109.11, "beta": 90.02, "gamma": 89.97}, "sites": [["Cu", "1a", 0, 0, 0], ["Cu", "1a", 0.4993, 0.8712, 0.3973], ["Zn", "1a", 0.0033, 0.2028, 0.4015], ["Zn", "1a", 0.4972, 0.265, 0.2067], ["Zn", "1a", 0.496, 0.4629, 0.5892], ["Zn", "1a", 0.4987, 0.6697, 0.0017], ["Zn", "1a", 0.9903, 0.4022, 0.7944], ["Zn", "1a", 0.9972, 0.7995, 0.598], ["In", "1a", 0.499, 0.0616, 0.7994], ["In", "1a", 0.9978, 0.5984, 0.1997], ["S", "1a", 0.3627, 0.9988, 0.0099], ["S", "1a", 0.3657, 0.4143, 0.7971], ["S", "1a", 0.3674, 0.7907, 0.5868], ["S", "1a", 0.3694, 0.1957, 0.3999], ["S", "1a", 0.3907, 0.6001, 0.2006], ["S", "1a", 0.8624, 0.88, 0.4077], ["S", "1a", 0.8675, 0.2478, 0.1984], ["S", "1a", 0.8677, 0.6714, 0.9895], ["S", "1a", 0.8672, 0.4698, 0.5974], ["S", "1a", 0.8913, 0.0678, 0.8014]], "relaxed_in": "r²SCAN", "starting_structure": "a calculated one from the Materials Project"}, "ground_state": {"method": "r²SCAN", "program": "our DFT code", "energy_above_hull_meV_per_atom": 11, "magnetic_order": "none"}, "notes_on_the_results": {"notes": ["Charges from +3 to −3 were calculated, in a supercell of 80 atoms whose images lie 12.0 Å apart. There, at one mean-value k-point, away from Γ, VASP relaxed 40 defect structures with PBEsol, and then, with r²SCAN, the best at each charge that the defect held. A relaxation stops, often at its first step in the second functional, once it is predicted to gain under 4 meV more in the first or 8 meV in the second, and that gain is counted. One that runs out of steps may have up to 50 meV left. The size correction (after Kumagai and Oba) uses a static permittivity of 8.9 to 9.6 by axis. Of three sites it is on the one that is lowest at a charge of +1, by 0.05 and 0.12 eV in PBEsol. Its other charges were started only there, and on another site its levels may differ. Of the six sites that Zn has, only three were calculated.", "The defect is neutral at every Fermi level, with no level found in the gap. No positive state was found to be stable in the gap. No negative state was found to be stable in the gap.", "Counting from the valence-band top, the study from r²SCAN's energies, in HSE06's gap of 2.2 eV, has (0/−1) at 2.15 eV. That puts (0/−1) 0.02 eV below HSE06's conduction-band bottom.", "At a charge of 0, with three unpaired electrons and 97% of the atoms' spin on one Co, it has 4 S at 2.31 Å, where Zn had 4 S at 2.31 to 2.36 Å.", "In DD-RSH-CAM some of the charge is in a band at a charge of +3, so that state is left out.", "At a charge of +3 the run of a structure that isn't among the stable ones in r²SCAN didn't finish soundly, and is left out.", "Where Co has a partly filled d or f shell, its levels are less sure, since its structures and spins come from semilocal functionals, and a hybrid too can misplace such a shell. At a charge of +3 a state with two unpaired electrons lay lowest in PBEsol, but had some of its charge in a band. So the one that was kept, with no unpaired electrons, may be an excited state, and that charge more stable than it seems."]}, "run_times": {"this_property": ["Our DFT code, r²SCAN DFPT permittivity and Born charges with their ground state (20 atoms, 60 k-points, further k-points of its own for the field's response): 3.7 min on 16 vCPUs (AMD EPYC).", "Our DFT code, RPA@r²SCAN dielectric matrix at one q-point with its ground state (20 atoms, 2 k-points, 1,687 empty bands, 150 eV screening cutoff): 49 s on 16 vCPUs (Intel Xeon).", "Our DFT code, DD-RSH-CAM single point (20 atoms, 36 k-points): 4.5 min on 32 vCPUs (AMD EPYC).", "Our DFT code, r²SCAN single point (20 atoms, 24 k-points): 15 s on 4 vCPUs (AMD EPYC 9R45).", "Our DFT code, HSE06 single point (20 atoms, 36 k-points): 3.3 min on 32 vCPUs (AMD EPYC).", "Our DFT code, r²SCAN single point with band energies (20 atoms, 75 k-points, bands at 4 k-points): 21 s on 16 vCPUs (AMD EPYC).", "Our DFT code, r²SCAN DFPT Γ-point phonons, permittivity and Born charges with their ground state (20 atoms, 60 k-points, further k-points of its own for the field's response): 7.4 min on 16 vCPUs (AMD EPYC).", "pydefect, finite-size charge corrections, 47 runs: 1 to 4 s each on 4 vCPUs, summing to 1.7 min.", "Its runs, timed or not, include those on the perfect crystal, and the semilocal search for the defect's structures."]}}